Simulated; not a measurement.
{"material": "amorphous SiO₂/largely crystalline HfO₂ with an oxide layer of 75% B and 25% Nb", "family": "dipole layers between amorphous silica and largely crystalline hafnia", "design": {"dopant": "Nb", "codopant": "B", "share": 75}, "added_cations_1e14_per_cm2": {"B": 5.44, "Nb": 1.81}, "method": "Learned potentials made this structure. NEP89 quenched the two films, and PET-MAD relaxed them, and then, with every mass set to 25 u, melted the middle of the stack at 5000 K, held it at 3200 K for 4.5 ps, cooled it to 1400 K in 9 ps and then to 100 K, and relaxed it. r²SCAN at 500 eV (PAW, Γ point, dipole correction) then relaxed it for up to 12 steps, towards 0.12 eV/Å. Atoms tagged 0 stayed where the potentials put them, and those tagged 2 moved as one body. The undoped stacks' and crystalline oxides' values were calculated beforehand in the DFT code, with the same PAW files. A threshold shift is the vacuum step of a blank, which is the same stack with a layer of HfO₂, less this stack's.", "check_against_measurements": "This method missed its check: for six elements, differences between mean shifts were 0.32 V off, where 0.25 was allowed and predicting no change gives 0.44. That supports a large change's direction, and not its size. The other quantities are unchecked. No measured shift was compared for B. No measured shift was compared for Nb.", "limits": "There is no silicon channel, gate metal or fixed charge, and the layer was put at the interface by hand. The potentials have no explicit long-range electrostatics. PET-MAD's energies favour large dipoles more than r²SCAN's do, so it probably exaggerates differences between layers. The slab's free faces can set its gap. The melt's height is fixed by an assumed volume for each oxide, which the added thickness mostly repeats.", "note": "This is one small glass. Its step scatters from glass to glass by 0.6 to 1.2 V, depending on the layer, so only the mean of many is a prediction. A state's shares are as the DFT code divides it among the atoms, and another division would give other shares.", "zero_of_the_shifts": "The blank only adds HfO₂ to HfO₂, which should shift nothing, yet its vacuum step lies 0.26 ± 0.05 V from that of the stack with no layer, for an unknown cause. So the zero of these shifts is unsure by about that much, and those from the blank were mostly more negative than the measured ones. This layer's mean shift is negative from the blank and positive from the stack with no layer, so the calculation doesn't show which way it moves a threshold.", "threshold_shift_of_all_cells_V": {"mean": -0.099, "standard_error": 0.079, "cells": 126, "mean_from_the_stack_with_no_layer": 0.168}, "r2SCAN": {"vacuum_step_hafnia_less_silica_eV": -1.13, "slab_gap_eV": 3.304, "highest_filled_state_shares": {"O": 0.95, "Si": 0.0, "Hf": 0.03, "B": 0.02, "Nb": 0.01}, "lowest_empty_state_shares": {"O": 0.33, "Si": 0.0, "Hf": 0.06, "B": 0.01, "Nb": 0.6}, "threshold_shift_V": 0.113, "largest_force_left_eV_per_angstrom": 0.079, "dopants": {"B": {"effective_coordination_number": 2.96, "oxygen_bond_angstrom": 1.369, "share_of_its_oxygens_on_Si": 0.33, "share_of_its_oxygens_on_Hf": 0.56}, "Nb": {"effective_coordination_number": 4.62, "oxygen_bond_angstrom": 1.9, "share_of_its_oxygens_on_Si": 0.0, "share_of_its_oxygens_on_Hf": 0.8}}, "Si_O_Si_bridges": 43, "oxygens_on_one_Si": 10, "O_O_bonds": 0}, "structure_from_the_learned_potentials": {"cell_angstrom": [10.5, 10.5, 29.0], "elements": "O Si O O O Si Si Si Si O O Si O O O O Si O O O O O O Si O Si O O O O O Si O O O O Si O O Si O O Si O Si Si O O O Si Si Si Si O Si Si O Si O O O Si Si O O O O O O O O O O Hf O O O Hf Hf Hf O O O Hf O O O O Hf Hf Hf Hf O Hf Hf O O O O O Hf Hf O O O Hf Hf Hf O O O O O O O Hf O O O O O O O Hf O O Hf Hf Hf O O Hf O O O O Hf O O O O O O Hf B B O O O O O Nb B Nb O O O O O O B B O B O O", "tags": "1001110111111100000110001101011101111010101110000101000111010000011100012222111221212111111121221122212122212222111211122112121221112211221122121111111111111111111111", "positions_angstrom": [[3.343, 1.545, 13.143], [4.524, 10.298, 5.86], [1.972, 4.996, 6.406], [4.76, 1.139, 11.003], [1.83, 5.38, 10.517], [4.124, 0.378, 14.038], [3.104, 3.962, 6.976], [0.944, 6.649, 10.019], [4.56, 10.079, 11.447], [1.534, 8.086, 10.42], [0.43, 6.944, 13.507], [1.958, 9.632, 10.583], [5.135, 1.164, 15.014], [6.874, 4.987, 10.809], [4.598, 0.019, 7.498], [3.506, 0.895, 5.196], [0.924, 6.164, 6.871], [7.426, 4.479, 6.253], [9.435, 8.549, 8.57], [3.59, 3.452, 11.097], [5.102, 10.015, 12.993], [1.912, 10.171, 6.801], [0.801, 6.593, 8.44], [9.848, 1.529, 6.204], [3.033, 9.603, 11.794], [5.659, 5.855, 11.537], [3.828, 8.836, 5.636], [9.242, 10.386, 12.496], [4.62, 3.964, 6.309], [3.188, 10.022, 15.017], [4.411, 5.818, 10.505], [8.743, 7.532, 9.644], [3.237, 8.404, 8.154], [7.522, 1.106, 13.946], [5.628, 2.711, 12.928], [5.399, 5.343, 13.03], [4.305, 2.313, 12.027], [7.57, 10.186, 7.453], [8.157, 7.066, 12.697], [2.565, 8.672, 6.68], [0.678, 0.052, 10.806], [9.697, 3.078, 6.61], [9.063, 0.686, 13.887], [8.028, 8.432, 10.785], [6.272, 2.077, 14.301], [2.15, 1.126, 6.079], [9.974, 0.565, 7.517], [9.91, 5.659, 6.487], [6.497, 2.114, 6.84], [3.283, 4.736, 10.094], [7.138, 0.727, 6.269], [9.696, 0.571, 11.093], [8.919, 4.444, 6.958], [8.658, 4.427, 8.577], [4.135, 9.626, 8.782], [7.286, 5.041, 9.232], [5.091, 9.325, 10.059], [3.351, 8.936, 16.201], [6.092, 4.233, 8.455], [2.828, 10.396, 9.442], [2.488, 2.455, 6.975], [8.942, 10.105, 8.335], [6.124, 3.7, 6.912], [1.508, 7.546, 6.197], [8.492, 1.073, 5.424], [7.577, 6.635, 8.941], [8.774, 0.302, 9.798], [9.861, 6.622, 10.447], [3.309, 4.565, 8.441], [6.03, 0.002, 5.324], [0.724, 1.404, 5.347], [6.77, 3.071, 15.446], [3.604, 2.753, 21.986], [5.354, 3.87, 22.267], [0.108, 5.28, 21.785], [5.348, 5.241, 23.736], [8.439, 6.654, 19.236], [7.189, 0.786, 19.556], [6.962, 4.84, 19.622], [7.107, 1.287, 23.376], [7.105, 0.03, 21.795], [0.335, 4.638, 14.497], [1.853, 10.491, 23.748], [3.609, 5.228, 19.632], [7.102, 8.004, 21.977], [5.482, 9.78, 20.0], [1.81, 9.316, 20.139], [10.333, 8.036, 18.893], [1.605, 7.48, 18.052], [7.701, 2.706, 17.118], [0.076, 2.979, 19.754], [1.644, 6.202, 14.922], [3.593, 5.281, 21.785], [0.362, 3.211, 15.871], [8.858, 3.869, 22.27], [8.851, 5.244, 23.737], [1.408, 1.246, 19.307], [2.289, 4.415, 15.947], [8.86, 10.491, 23.747], [5.355, 10.492, 23.75], [5.352, 9.122, 22.277], [3.616, 10.178, 19.614], [3.602, 0.029, 21.793], [9.255, 4.03, 16.772], [0.107, 2.754, 21.988], [3.598, 6.532, 23.371], [1.855, 3.871, 22.273], [0.02, 10.138, 19.46], [0.106, 0.031, 21.789], [0.101, 8.005, 21.98], [5.358, 2.434, 23.796], [1.847, 7.684, 23.8], [8.934, 4.031, 20.119], [2.267, 6.662, 19.667], [3.245, 6.06, 17.416], [3.606, 1.284, 23.376], [0.812, 3.365, 17.931], [5.365, 6.216, 19.018], [3.554, 3.851, 17.898], [1.857, 2.434, 23.804], [5.353, 7.681, 23.798], [9.256, 1.269, 19.722], [3.344, 6.072, 13.964], [7.1, 6.534, 23.366], [9.488, 1.684, 16.456], [7.097, 5.28, 21.781], [5.673, 6.648, 16.984], [8.853, 9.122, 22.273], [0.107, 1.283, 23.377], [0.383, 6.338, 16.885], [5.2, 5.582, 15.381], [8.83, 6.046, 17.056], [7.109, 2.755, 21.983], [8.848, 7.684, 23.797], [4.011, 1.288, 18.589], [1.926, 3.817, 20.172], [1.851, 9.122, 22.274], [3.6, 8.005, 21.986], [2.1, 7.928, 15.945], [5.229, 4.044, 20.254], [1.851, 5.242, 23.747], [8.856, 2.434, 23.803], [8.696, 9.062, 20.052], [0.101, 6.536, 23.37], [7.418, 7.694, 11.764], [4.648, 5.682, 14.145], [6.087, 7.418, 11.647], [7.341, 0.7, 17.671], [7.125, 4.863, 17.602], [9.695, 2.177, 11.371], [9.636, 10.293, 15.121], [2.459, 2.178, 17.955], [3.048, 4.782, 16.99], [9.414, 5.854, 13.451], [10.323, 10.189, 17.451], [2.926, 9.26, 17.802], [1.916, 1.726, 16.303], [8.606, 5.927, 15.048], [7.432, 7.413, 16.838], [9.908, 2.161, 13.769], [9.8, 0.327, 16.389], [9.651, 2.875, 12.541], [9.277, 4.162, 12.513], [9.065, 7.828, 19.428], [6.971, 2.725, 19.071], [4.798, 8.301, 16.312]]}, "structure_after_r2SCAN": {"cell_angstrom": [10.5, 10.5, 29.0], "elements": "O Si O O O Si Si Si Si O O Si O O O O Si O O O O O O Si O Si O O O O O Si O O O O Si O O Si O O Si O Si Si O O O Si Si Si Si O Si Si O Si O O O Si Si O O O O O O O O O O Hf O O O Hf Hf Hf O O O Hf O O O O Hf Hf Hf Hf O Hf Hf O O O O O Hf Hf O O O Hf Hf Hf O O O O O O O Hf O O O O O O O Hf O O Hf Hf Hf O O Hf O O O O Hf O O O O O O Hf B B O O O O O Nb B Nb O O O O O O B B O B O O", "tags": "1001110111111100000110001101011101111010101110000101000111010000011100012222111221212111111121221122212122212222111211122112121221112211221122121111111111111111111111", "positions_angstrom": [[3.414, 1.739, 13.083], [4.524, 10.298, 5.86], [1.972, 4.996, 6.406], [4.753, 1.243, 10.926], [1.843, 5.485, 10.524], [4.197, 0.6, 13.991], [3.104, 3.962, 6.976], [0.933, 6.73, 10.014], [4.543, 10.197, 11.416], [1.478, 8.192, 10.394], [0.431, 7.172, 13.368], [1.943, 9.728, 10.56], [5.231, 1.396, 14.934], [6.834, 5.063, 10.794], [4.598, 0.019, 7.498], [3.506, 0.895, 5.196], [0.924, 6.164, 6.871], [7.426, 4.479, 6.253], [9.435, 8.549, 8.57], [3.62, 3.578, 11.055], [5.109, 10.172, 12.954], [1.912, 10.171, 6.801], [0.801, 6.593, 8.44], [9.848, 1.529, 6.204], [3.016, 9.715, 11.774], [5.613, 5.954, 11.481], [3.828, 8.836, 5.636], [9.32, 10.518, 12.462], [4.62, 3.964, 6.309], [3.216, 10.324, 14.983], [4.405, 5.941, 10.404], [8.72, 7.555, 9.636], [3.237, 8.404, 8.154], [7.597, 1.285, 13.856], [5.728, 2.838, 12.783], [5.276, 5.432, 12.955], [4.371, 2.449, 11.942], [7.57, 10.186, 7.453], [8.117, 7.191, 12.632], [2.565, 8.672, 6.68], [0.706, 0.215, 10.733], [9.697, 3.078, 6.61], [9.138, 0.869, 13.819], [7.96, 8.497, 10.704], [6.367, 2.281, 14.187], [2.15, 1.126, 6.079], [9.974, 0.565, 7.517], [9.91, 5.659, 6.487], [6.497, 2.114, 6.84], [3.28, 4.837, 10.06], [7.138, 0.727, 6.269], [9.712, 0.694, 11.038], [8.919, 4.444, 6.958], [8.658, 4.427, 8.577], [4.135, 9.626, 8.782], [7.282, 5.055, 9.224], [5.089, 9.394, 10.065], [3.378, 9.208, 16.128], [6.092, 4.233, 8.455], [2.833, 10.427, 9.4], [2.488, 2.455, 6.975], [8.942, 10.105, 8.335], [6.124, 3.7, 6.912], [1.508, 7.546, 6.197], [8.492, 1.073, 5.424], [7.583, 6.642, 8.912], [8.771, 0.338, 9.78], [9.85, 6.674, 10.46], [3.309, 4.565, 8.441], [6.03, 0.002, 5.324], [0.724, 1.404, 5.347], [6.868, 3.325, 15.285], [3.639, 3.096, 21.88], [5.389, 4.213, 22.161], [0.142, 5.623, 21.679], [5.382, 5.584, 23.63], [8.44, 6.977, 19.127], [7.226, 1.079, 19.432], [7.001, 5.14, 19.509], [7.142, 1.63, 23.27], [7.139, 0.373, 21.688], [0.371, 4.881, 14.375], [1.888, 10.834, 23.642], [3.639, 5.528, 19.525], [7.136, 8.347, 21.871], [5.507, 10.128, 19.894], [1.848, 9.621, 20.037], [10.354, 8.332, 18.804], [1.624, 7.79, 17.974], [7.744, 2.994, 17.003], [0.111, 3.286, 19.649], [1.626, 6.51, 14.844], [3.627, 5.624, 21.679], [0.389, 3.484, 15.771], [8.892, 4.212, 22.164], [8.886, 5.586, 23.631], [1.479, 1.551, 19.224], [2.293, 4.716, 15.847], [8.894, 10.834, 23.64], [5.389, 10.834, 23.644], [5.386, 9.464, 22.171], [3.643, 10.517, 19.511], [3.636, 0.372, 21.687], [9.302, 4.312, 16.678], [0.141, 3.097, 21.881], [3.632, 6.875, 23.264], [1.889, 4.214, 22.167], [0.071, 10.448, 19.388], [0.141, 0.374, 21.683], [0.135, 8.348, 21.874], [5.393, 2.777, 23.69], [1.881, 8.027, 23.694], [8.979, 4.349, 20.002], [2.308, 6.971, 19.571], [3.256, 6.361, 17.306], [3.64, 1.627, 23.27], [0.858, 3.646, 17.826], [5.4, 6.51, 18.89], [3.585, 4.151, 17.779], [1.892, 2.776, 23.698], [5.387, 8.024, 23.692], [9.302, 1.581, 19.611], [3.343, 6.395, 13.922], [7.134, 6.877, 23.26], [9.534, 1.952, 16.37], [7.132, 5.623, 21.675], [5.706, 6.915, 16.866], [8.887, 9.465, 22.167], [0.141, 1.625, 23.271], [0.417, 6.623, 16.787], [5.205, 5.809, 15.294], [8.859, 6.341, 16.931], [7.143, 3.098, 21.877], [8.882, 8.026, 23.691], [4.053, 1.593, 18.445], [1.969, 4.138, 20.061], [1.885, 9.465, 22.168], [3.634, 8.347, 21.88], [2.101, 8.238, 15.866], [5.265, 4.362, 20.146], [1.886, 5.585, 23.641], [8.89, 2.777, 23.697], [8.72, 9.379, 19.946], [0.135, 6.878, 23.264], [7.355, 7.791, 11.71], [4.609, 5.901, 14.078], [6.026, 7.514, 11.628], [7.396, 0.984, 17.555], [7.161, 5.15, 17.481], [9.661, 2.307, 11.288], [9.703, 10.521, 15.081], [2.498, 2.474, 17.824], [3.065, 5.083, 16.879], [9.45, 6.035, 13.336], [10.428, 10.486, 17.382], [2.996, 9.533, 17.728], [1.948, 2.016, 16.177], [8.659, 6.145, 14.942], [7.461, 7.695, 16.701], [9.966, 2.348, 13.671], [9.871, 0.6, 16.325], [9.663, 3.035, 12.443], [9.3, 4.326, 12.417], [9.079, 8.143, 19.317], [7.011, 3.017, 18.96], [4.816, 8.551, 16.181]]}, "run_times": ["melt and quench of 2 cells with the learned potential PET-MAD, 64 runs (166 atoms): 2,622 to 7,358 s each on 4 vCPUs (AMD EPYC, Intel Xeon).", "r²SCAN relaxation, 128 runs (166 atoms): 108 to 1,376 s each on 16 vCPUs (AMD EPYC, Intel Xeon).", "HSE06 single point, 4 runs (166 atoms): 600 to 848 s each on 16 vCPUs (AMD EPYC, Intel Xeon)."]}